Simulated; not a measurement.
{"formula": "Cu3Ag", "space_group": "P2_1/m", "property": "electric field gradients and quadrupole couplings", "method": {"name": "r²SCAN", "program": "dft", "known_error": "In our tests on 74 crystals, 83 quadrupole couplings of various elements lay typically 10% from the measured ones, and within 25% four times in five, though small ones can be far off."}, "caution": "Some of these results are doubtful; see the notes after them.", "structure": {"cell": {"a": 6.933, "b": 2.719, "c": 6.861, "beta": 126.67}, "sites": [["Cu", "2e", 0.0216, 0.25, 0.1623], ["Cu", "2e", 0.3357, 0.25, 0.9762], ["Cu", "2e", 0.6141, 0.25, 0.6937], ["Ag", "2e", 0.7809, 0.25, 0.4178]], "relaxed_in": "r²SCAN", "starting_structure": "a calculated one from the Open Quantum Materials Database"}, "values": {"sites": null}, "ground_state": {"method": "r²SCAN", "program": "dft", "energy_above_hull_meV_per_atom": 85, "magnetic_order": "none"}, "notes_on_the_results": {"notes": ["The gradients are for atoms at rest. Vzz is the tensor's principal value of largest size, in 10²¹ V/m², and η its asymmetry. C_Q is the size of eQVzz/h, for ⁶³Cu, which has spin 3/2 and Q = −220 mb (Stone, IAEA, INDC(NDS)-0833, 2021). A site's number counts its element's sites in the structure's order. None is given as a value, since a gradient at Cu didn't settle.", "The gradient at Cu1 didn't settle, since its Vzz of about +0.35 changes by 0.11 on a coarser mesh of k-points.", "At Cu2, Vzz = +0.50 at 62° to its shortest bond (to Cu) and η = 0.18, so ⁶³Cu has C_Q = 2.64 MHz and its NQR line at 1.33 MHz. A coarser mesh of k-points changes it by 18%.", "The gradient at Cu3 didn't settle, since its Vzz of about −0.25 changes by 0.11 on a coarser mesh of k-points.", "By Löwdin's projections, Cu2's d orbitals hold 9.82 electrons, and dxy + dx²−y² − (dxz + dyz)/2 − dz² is −0.01, with z along the axis of Vzz. These counts move charge from anions to cations, so they compare only between sites with like neighbours, and to about 0.03 electron. A positive imbalance makes Vzz more positive, but uneven p orbitals, which aren't counted, often outweigh it.", "Vzz at other sites: Ag −1.13.", "At another element's site that isn't called unsure, a coarser mesh of k-points may change the gradient by up to a quarter, or by 0.04 × 10²¹ V/m² where it is small.", "The remaining notes are on the crystal's structure and ground state.", "The crystal's relaxation moved far from the starting structure.", "Another structure of this formula, one from OQMD in space group P4/nmm, lies 27 meV per atom below the crystal."]}, "run_times": {"this_property": ["r²SCAN single point with electric field gradients, 2 runs (8 atoms): 41 s (1,728 k-points) and 96 s (3,600 k-points) on 16 vCPUs (Intel Xeon).", "r²SCAN single point (8 atoms, 864 k-points): 55 s on 16 vCPUs (Intel Xeon).", "Together these used 51 vCPU-minutes."]}}